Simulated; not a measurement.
{"formula": "Cu3VTe3S", "space_group": "R3m", "property": "surface energy and band edges", "of": {"face": "(1 1 -2 0)", "termination": "Te (out of CuTe), with Cu (out of CuTe) at 0.15 Å and CuVTeS at 2.09 Å beneath it as cut"}, "method": {"name": "r²SCAN on a slab, with HSE06 for the band edges that are marked so", "program": "dft", "known_error": "In our tests on ten faces, ionisation energies were on average 0.4 eV off in HSE06 and 0.8 in r²SCAN, and up to 1.1 and 1.7 too low (MgO), and seven faces' affinities 0.3 and 0.4 eV off on average, and up to 0.9 and 1.2; the surface energy is untested."}, "notes": ["The cut isn't flat, but goes round some atoms.", "The cut breaks 8.3 Cu–Te (2.56 Å) bonds per nm², besides 4.2 Cu–V (2.96 Å) contacts, for the two new faces together.", "The slab is bare and stoichiometric. A learned potential (PET-OMat) chose its cut and starting positions, from which r²SCAN relaxed it, with its middle held. A reconstruction may have been missed.", "The values leave out spin–orbit coupling.", "The remaining notes are on the crystal's structure and ground state.", "r²SCAN puts Cu's and Ag's filled d levels too high, so such a compound's gap is typically 0.6 to 1.1 eV too narrow, and can close."], "values": {"surface_energy_J_per_m2": 0.59, "ionisation_energy_eV": 4.4, "electron_affinity_eV": 3.8, "ionisation_energy_hse06_eV": 4.63, "electron_affinity_hse06_eV": 3.59, "gap_at_face_eV": 0.6, "tensile_surface_stress_averaged_over_directions_N_per_m": 0.2, "outer_atoms_move_out_from_slab_middle_A": {"Te": 0.01}}, "structure": {"cell": {"a": 8.055, "c": 10.308}, "sites": [["Cu", "9b", 0.1599, 0.8401, 0], ["V", "3a", 0, 0, 0.1677], ["Te", "9b", 0.1727, 0.8273, 0.2496], ["S", "3a", 0, 0, 0.9538]], "relaxed_in": "r²SCAN", "starting_structure": "a calculated one, made by putting other elements into a structure from the Materials Project or the Crystallography Open Database and relaxing it with the learned potential PET-OMat", "slab": {"atoms": 40, "thickness_A": 20.1, "surface_cell": {"a": 5.78, "b": 8.3, "gamma": 87.6}}}, "ground_state": {"method": "r²SCAN", "program": "dft", "energy_above_hull_meV_per_atom": 3, "magnetic_order": "none"}, "notes_on_the_results": {"notes": ["Another cut of this face gives 0.56 J/m²."]}, "run_times": {"this_property": ["The learned potential PET-OMat, first guess at the structure, which DFT may not use (8 atoms): 10 s on 4 vCPUs (AMD EPYC).", "The learned potential PET-OMat, screening and relaxations of candidate slabs, 3 runs (at most 128 atoms): from 63 s (1 face) to 4.0 min (12 faces) on 16 vCPUs, summing to 6.3 min.", "r²SCAN single point, 16 runs: from 19 s (16 atoms, 96 k-points) to 3.5 min (48 atoms, 49 k-points, cell with vacuum) on 16 vCPUs (Intel Xeon), summing to 23 min.", "r²SCAN single point, 7 runs: from 25 s (8 atoms, 150 k-points) to 5.6 min (8 atoms, 980 k-points) on 4 vCPUs (Intel Xeon), summing to 11 min.", "r²SCAN relaxation in a fixed cell, 9 runs (cell with vacuum): from 16 s (24 atoms, 12 k-points, 4 steps) to 2.5 min (64 atoms, 9 k-points, 4 steps) on 16 vCPUs, summing to 11 min.", "r²SCAN single point with band energies, 4 runs (cell with vacuum): from 2.9 min (40 atoms, 20 k-points, bands at 29 k-points) to 4.0 min (64 atoms, 16 k-points, bands at 16 k-points) on 16 vCPUs (Intel Xeon), summing to 14 min.", "r²SCAN single point with band energies (8 atoms, 108 k-points, bands at 1 k-point): 13 s on 4 vCPUs (Intel Xeon).", "HSE06 single point with band energies (8 atoms, 108 k-points, bands at 5 k-points): 52 s on 16 vCPUs (AMD EPYC).", "HSE06 single point (8 atoms, 108 k-points): 41 s on 16 vCPUs (AMD EPYC).", "HSE06 single point, 4 runs (cell with vacuum): from 1.7 min (24 atoms, 6 k-points) to 4.7 min (32 atoms, 9 k-points) on 16 vCPUs (Intel Xeon), summing to 12 min.", "Together these used 19 vCPU-hours.", "These runs were for 5 cuts of its faces together."]}}